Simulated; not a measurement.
{"formula": "FeGe2F6", "space_group": "C2/c", "property": "magnetic ground state among collinear orders", "method": {"name": "r²SCAN+U+rVV10 (U = 2.5 eV on Fe)", "program": "dft", "known_error": "On oxides and halides with a U in our tests, it told rightly whether a magnet has a net moment or is an antiferromagnet in 158 of 184, missed measured ordered moments by 0.3 μB on average, and gave an order to 10 of 11 that really have none. Its competing phases and elements may have used any of our builds. Put on one zero, their energies agreed within 0.13 meV per atom in nine of ten, but about one magnetic run in fifty ended in another state."}, "notes": ["The moments are spins alone, and a site's is that within a sphere whose radius is about 0.4 of its atom's shortest bond.", "In our tests on five chlorides and bromides, the gap in r²SCAN with a U was up to 1.5 eV too narrow. We have tested no fluoride, whose gap may be several eV too narrow."], "caution": "Some of these results are doubtful; see the notes after them.", "values": {"magnetic_order": "antiferromagnetic", "kind_of_order_is_decided_in_this_method": true, "net_moment_μB_per_formula_unit": 0.0, "site_moments_μB": {"Fe": [3.5, -3.5]}, "list_of_orders": [{"order": "spins opposed in all of the Fe–Fe pairs at 3.28 Å, none at 6.09 Å and all at 7.45 Å", "energy_meV_per_magnetic_atom": -0.5}, {"order": "spins opposed in half of the Fe–Fe pairs at 3.28 Å, none at 6.09 Å and half at 7.45 Å", "energy_meV_per_magnetic_atom": -0.5}, {"order": "spins opposed in all of the Fe–Fe pairs at 3.28 Å, half at 6.09 Å and half at 7.45 Å", "energy_meV_per_magnetic_atom": -0.5}, {"order": "the ground state's order (spins opposed in all of the Fe–Fe pairs at 3.28 Å, all at 6.09 Å and none at 7.45 Å)", "energy_meV_per_magnetic_atom": -0.5}, {"order": "parallel spins", "energy_meV_per_magnetic_atom": 0}]}, "structure": {"cell": {"a": 12.156, "b": 8.614, "c": 5.333, "beta": 112.99}, "sites": [["Fe", "4e", 0, 0.1119, 0.25], ["Ge", "8f", 0.213, 0.3449, 0.1996], ["F", "8f", 0.0495, 0.2941, 0.0663], ["F", "8f", 0.1105, 0.0288, 0.632], ["F", "8f", 0.1732, 0.497, 0.4278]], "relaxed_in": "r²SCAN+U+rVV10 (U = 2.5 eV on Fe)", "starting_structure": "a calculated one from the Alexandria database"}, "ground_state": {"method": "r²SCAN+U+rVV10", "program": "dft", "energy_above_hull_meV_per_atom": 155}, "notes_on_the_results": {"notes": ["By their coarse meshes of k-points, the list's energies can be several meV off.", "The lowest orders that were compared lie within 1 meV per magnetic atom of each other, so in this method the crystal would order only below about 10 K, if at all, unless other pairs of spins couple more strongly.", "The crystal's relaxation moved far from the starting structure.", "Spins are opposed in all of the Fe–Fe pairs at 3.29 Å. The spins form alternating (001) layers, 2.5 Å apart.", "This is the lowest state found from 16 collinear starts. The list's distances and energies, per Fe, are from rougher runs with fewer k-points, on the structure relaxed from parallel spins. With the two compared states relaxed and with the full k-points, this state lies 0.6 meV per Fe below parallel spins. The list leaves out further states, from −0.4 up.", "The electrons with a U may settle in several states, and this is the lowest that a search found in this cell."]}}